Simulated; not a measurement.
{"material": "amorphous Zr₄₇Al₃₁Hf₁₁Y₁₁ oxynitride with 45% N", "nominal_atomic_percent": {"Al": 12.6, "Hf": 4.47, "N": 26.72, "O": 32.65, "Y": 4.47, "Zr": 19.1}, "how_its_cells_were_made": "The learned potential PET-MAD-S 1.6 cooled 6 melts of about 100 atoms (starting temperature 3600 to 4300 K) at 79 to 95 K/ps, with its pressure corrected to DFT's, to 45% of their starting temperature, and then to 300 K in a few ps. VASP, in r²SCAN+rVV10 without spin, then relaxed each glass's atoms and volume at 0 K. Springs kept the hot anions from pairing. So fast a quench leaves more disorder than a real glass has, and the composition may really crystallise or unmix.", "cell": "Number 1 of 6. One cell's values scatter about the glass's.", "atoms_in_the_cell": {"Al": 13, "Hf": 5, "N": 27, "O": 33, "Y": 4, "Zr": 19}, "structure": {"method": "A learned potential's quench, last relaxed in r²SCAN+rVV10 by our DFT code.", "cubic_cell_side_angstrom": 10.848, "positions_angstrom": {"Al": [[0.89, 4.62, 9.9], [6.12, 2.14, 8.56], [1.84, 3.79, 1.87], [8.31, 0.94, 9.42], [4.39, 4.74, 1.98], [8.91, 3.91, 8.86], [10.5, 0.14, 10.73], [3.37, 2.89, 10.01], [4.94, 7.26, 0.26], [3.88, 8.22, 7.5], [2.6, 0.2, 9.31], [10.57, 10.04, 8.3], [8.38, 0.41, 2.31]], "Hf": [[0.28, 4.34, 4.41], [3.82, 0.87, 6.81], [7.93, 9.33, 5.65], [1.94, 8.11, 10.13], [5.25, 10.08, 9.68]], "N": [[1.35, 8.24, 4.16], [4.04, 8.62, 2.88], [10.75, 2.52, 5.59], [7.66, 2.09, 2.13], [8.42, 5.8, 2.48], [2.05, 10.74, 2.95], [1.17, 5.42, 2.78], [10.73, 4.23, 8.39], [8.07, 2.37, 8.07], [3.96, 8.76, 10.7], [3.5, 3.34, 1.1], [3.89, 10.02, 8.14], [10.16, 0.38, 1.69], [1.11, 10.11, 9.83], [2.85, 7.02, 8.44], [0.51, 3.84, 0.63], [4.68, 10.77, 5.18], [8.5, 4.09, 10.68], [1.54, 8.19, 1.33], [4.78, 4.86, 6.52], [7.04, 5.28, 4.96], [9.23, 10.13, 9.6], [2.62, 1.83, 8.53], [6.51, 0.9, 9.85], [5.43, 2.12, 6.82], [4.05, 5.44, 3.79], [5.71, 6.07, 9.89]], "O": [[0.43, 8.47, 7.57], [9.39, 8.52, 4.46], [9.69, 3.58, 3.16], [5.05, 3.25, 9.47], [1.86, 10.55, 5.86], [7.85, 2.63, 5.17], [0.69, 6.41, 10.05], [7.59, 10.6, 3.82], [7.34, 0.27, 6.3], [7.48, 10.17, 1.22], [6.71, 7.96, 4.54], [2.61, 2.14, 5.78], [3.76, 0.64, 10.63], [10.18, 5.86, 5.37], [1.75, 4.6, 6.08], [9.69, 8.33, 1.45], [3.85, 6.24, 1.2], [10.76, 1.05, 7.83], [6.73, 8.81, 9.35], [5.41, 7.25, 7.41], [5.38, 2.95, 4.15], [10.53, 10.75, 4.39], [1.79, 3.01, 3.5], [6.09, 4.33, 1.77], [8.47, 6.87, 10.12], [9.72, 1.68, 10.24], [5.07, 0.23, 2.11], [7.76, 5.01, 7.92], [3.68, 7.92, 5.76], [2.58, 4.39, 9.33], [9.53, 10.1, 6.74], [6.48, 7.64, 1.11], [8.12, 7.71, 6.8]], "Y": [[6.18, 9.15, 2.7], [0.77, 6.19, 7.37], [5.65, 2.02, 0.96], [10.53, 6.25, 1.27]], "Zr": [[1.07, 2.77, 7.37], [9.6, 2.83, 1.08], [2.53, 6.98, 2.81], [7.32, 5.57, 0.57], [4.26, 5.45, 8.55], [8.52, 6.6, 4.37], [8.29, 8.79, 0.05], [5.23, 6.52, 5.2], [9.2, 1.38, 6.44], [7.2, 6.98, 8.43], [7.57, 3.8, 3.32], [1.24, 1.22, 4.39], [3.37, 10.12, 1.52], [0.27, 9.15, 5.6], [0.26, 9.47, 2.57], [6.79, 3.89, 6.46], [3.2, 9.5, 4.52], [6.2, 1.15, 4.77], [3.71, 3.81, 5.09]]}}, "density": {"method": "The volume that VASP's r²SCAN+rVV10 gave after the learned potential's quench.", "known_error": "It was 4% from the measured density (root mean square) in 45 oxide glasses and dense films.", "g_per_cm3": 5.51}, "thermal_conductivity": {"method": "Calculated by the harmonic theory of Allen and Feldman, in r²SCAN+rVV10 without spin, by our plane-wave PAW DFT code. That relaxed the cell's atoms again at its volume, to 0.003 eV/Å, and found its force constants by perturbation theory, at 500 eV and Γ. They were interpolated to 4×4×4 wavevectors, with the long-ranged forces of the Born charges. A mode's diffusivity sums its couplings to the others by the heat flux, and we gave that sum's delta function a Gaussian's standard deviation of 1.2 meV, which is four spacings of the lower half of the modes. The modes have Bose–Einstein statistics, and the structure is frozen at every temperature. Anharmonicity, the long free paths of sound waves, any electrons' heat and a film's interfaces are left out.", "known_error": "It usually reads low, and it failed its check on films. For about 55 bulk oxide glasses at room temperature, it gave a median 0.8 of the measured value, and 0.65 to 1.1 for eight in ten. About a quarter of those were measured as diffusivities, which we multiplied by our own heat capacities. For 19 oxide and nitride films the median was 0.8 too, but that range was 0.5 to 1.6, and it predicted the changes between one laboratory's films no better than assuming none. In–Zn and In–Ga–Zn oxides read 0.45 to 0.75, and no oxide of Hf or Zr could be checked. Other temperatures are nearly unchecked, and the cold values can be much lower still, as Si₃N₄'s was at 100 K.", "at_300_k_w_per_m_k": 0.927, "along_x_y_and_z_at_300_k_w_per_m_k": [0.892, 0.977, 0.913], "by_temperature_w_per_m_k": {"100 K": 0.419, "150 K": 0.606, "200 K": 0.748, "250 K": 0.852, "300 K": 0.927, "400 K": 1.02, "500 K": 1.08, "600 K": 1.11}}, "dielectric_response": {"method": "Perturbation theory in r²SCAN+rVV10 by our DFT code, on a shifted 2×2×2 mesh, with the ions' part from the harmonic modes at Γ. One soft mode can dominate that part in a cell.", "known_error": "These weren't themselves checked against measurements. In 356 oxide cells both constants were a median 2% above those of a method in VASP, whose static constant erred by about 25% against measured oxides. That one was 1.6 to 1.8 times too high for five of nine films with much La or Zr, and only 0.4 to 0.6 of the four highest measured constants, those of Nb₂O₅, SrTa₂O₆, LaLuO₃ and a bismuth borate.", "electronic_dielectric_constant": 5.34, "static_dielectric_constant": 22.4, "mean_born_charges_e": {"Al": 2.84, "Hf": 4.82, "N": -3.09, "O": -2.6, "Y": 3.85, "Zr": 4.88}}, "run_times": ["r²SCAN+rVV10 relaxation, perturbation theory with a field and Allen–Feldman sums in our DFT code (101 atoms): 582 s on 16 vCPUs (AMD EPYC)."]}